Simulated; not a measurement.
{"formula": "BaCa2Zn", "space_group": "P4/mmm", "property": "relaxed structure and formation energy", "method": {"name": "r²SCAN", "program": "dft", "known_error": "On alloys and other crystals with few anions or none in our tests, it missed measured formation enthalpies by 0.05 eV per atom and volumes by 1.5% on average. Its competing phases and elements may have used any of our builds. Put on one zero, their energies agreed within 0.13 meV per atom in nine of ten, but about one magnetic run in fifty ended in another state."}, "notes": ["A learned potential took the relaxation's first steps, and DFT finished it. No distortion of lower symmetry was looked for, except any that an order of spins or orbitals brings, so the crystal may be unstable against one.", "The hull is built from a list of measured and predicted phases of these elements, in the same method. Most of those were relaxed by a learned potential and then loosely by DFT, which in a few left the potential's cell as it was.", "The states at the Fermi level are averaged over about 0.1 eV.", "The formation energy is relative to bcc Ba, fcc Ca and hcp Zn."], "caution": "Some of these results are doubtful; see the notes after them.", "structure": {"cell": {"a": 3.798, "c": 10.403}, "sites": [["Ba", "1a", 0, 0, 0], ["Ca", "2h", 0.5, 0.5, 0.3311], ["Zn", "1b", 0, 0, 0.5]], "relaxed_in": "r²SCAN", "before_relaxation": {"source": "a calculated one from the Alexandria database", "space_group": "P4/mmm", "cell": {"a": 3.833, "c": 10.232}, "sites": [["Ba", "1a", 0, 0, 0], ["Ca", "2h", 0.5, 0.5, 0.327], ["Zn", "1b", 0, 0, 0.5]]}}, "values": {"formation_energy_eV_per_atom": -0.083, "energy_above_hull_meV_per_atom": 45, "cohesive_energy_eV_per_atom": 2.0, "band_gap_eV": 0.0, "states_at_fermi_level_per_eV_per_atom": 0.68, "unenhanced_sommerfeld_coefficient_mJ_per_K2_per_mol_of_atoms": 1.6, "density_g_per_cm3": 3.13, "volume_Å3_per_atom": 37.51, "magnetic_order": "antiferromagnetic", "kind_of_order_is_decided_in_this_method": true, "net_moment_μB_per_formula_unit": 0.0, "dimensions_of_bonding": 3, "is_polar": false, "nearest_neighbours_Å": {"Ca–Zn": 3.21, "Ba–Ba": 3.8}, "neighbours": {"Ba": "4 Ba at 3.80 Å and 8 Ca at 4.37 Å [distorted cuboctahedron]", "Ca": "4 Zn at 3.21 Å, 5 Ca (1 at 3.51 and 4 at 3.80 Å) and 4 Ba at 4.37 Å", "Zn": "8 Ca at 3.21 Å [cube]"}, "shortest_distances_of_other_pairs_Å": {"Zn–Zn": 3.8}, "lowest_mixture_of_other_formulas": [{"formula": "Ca2Zn", "space_group": "I4/mmm", "share_of_atoms": 0.75, "formation_energy_eV_per_atom": -0.171, "structure_is_by_analogy": true}, {"formula": "Ba", "share_of_atoms": 0.25}], "energy_above_that_mixture_meV_per_atom": 45}, "notes_on_the_results": {"notes": ["Another structure of this formula, one from Alexandria in space group I4/mmm, lies 5 meV per atom below the crystal, which counts as a tie, and its volume is about 2% larger.", "Only some starts reach its moments, and DFT often gives such a metal moments that the real one lacks, so this one's may not be real."]}, "run_times": {"relaxation_and_ground_state": ["The learned potential PET-MAD, first guess at the structure, which DFT may not use (4 atoms): 6 s on 4 vCPUs (AMD EPYC).", "r²SCAN single point, 7 runs: from 8 s (4 atoms, 256 k-points, light settings) to 30 s (8 atoms, 128 k-points, spin-polarised, light settings) on 4 vCPUs (Intel Xeon), summing to 2.2 min.", "r²SCAN relaxation, 2 runs (4 atoms, 256 k-points, spin-polarised, 5 steps): 31 to 55 s each on 4 vCPUs (Intel Xeon).", "r²SCAN relaxation, 2 runs (4 steps): 12 s (4 atoms, 1,568 k-points) and 70 s (8 atoms, 784 k-points, spin-polarised) on 16 vCPUs (Intel Xeon).", "r²SCAN single point with band energies (8 atoms, 784 k-points, bands at 96 k-points, spin-polarised): 56 s on 16 vCPUs (Intel Xeon).", "Together these used 52 vCPU-minutes."]}}